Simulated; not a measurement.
{"formula": "LuMnO3", "space_group": "P6_3cm", "property": "relaxed structure and ground state", "method": {"name": "vdW-DF3-opt2", "program": "VASP 6.6.1", "in_general": "The crystal is relaxed with density functional theory in VASP, a plane-wave PAW code, using vdW-DF3-opt2, a nonlocal van der Waals functional, with spin. DFT starts from a learned potential's guess (PET-MAD or PET-OMat) where that lies near the starting structure, and from the starting structure too where the guess goes far. A few collinear magnetic orders are tried wherever a moment survives, and the relaxation keeps the starting symmetry unless such an order lowers it. All this is at 0 K, for perfectly ordered crystals, without zero-point energy, spin–orbit coupling or a Hubbard U. VASP gives the energies, forces and stresses, and our own optimiser moves the atoms and the cell, with the stress corrected for the finite cutoff.", "caveats": ["This functional's exchange is a GGA's, which makes a magnetic insulator's gap far too narrow, or closes it. In our test rev-vdW-DF2 gave NiCl₂ 1.0 eV, where HSE06 gave 4.2."]}, "notes": ["This functional's exchange is a GGA's, which makes a magnetic insulator's gap far too narrow, or closes it. In our test rev-vdW-DF2 gave NiCl₂ 1.0 eV, where HSE06 gave 4.2."], "structure": {"cell": {"a": 5.988, "c": 11.441}, "sites": [["Lu", "2a", 0, 0, 0], ["Lu", "4b", "1/3", "2/3", 0.0491], ["Mn", "6c", 0.3338, 0, 0.2782], ["O", "2a", 0, 0, 0.3026], ["O", "4b", "1/3", "2/3", 0.2573], ["O", "6c", 0.3023, 0, 0.1145], ["O", "6c", 0.3636, 0, 0.4414]], "relaxed_in": "vdW-DF3-opt2", "starting_structure": "a measured one from the Crystallography Open Database", "before_relaxation": {"space_group": "P6_3cm", "cell": {"a": 6.038, "c": 11.361}, "sites": [["Lu", "2a", 0, 0, 0], ["Lu", "4b", "1/3", "2/3", 0.0436], ["Mn", "6c", 0.3355, 0, 0.2747], ["O", "2a", 0, 0, 0.3024], ["O", "4b", "1/3", "2/3", 0.2549], ["O", "6c", 0.307, 0, 0.1097], ["O", "6c", 0.3614, 0, 0.4377]]}}, "values": {"volume_Å3_per_atom": 11.84, "density_g_per_cm3": 7.79, "formation_energy_eV_per_atom": -2.839, "band_gap_eV": 0.57, "least_direct_gap_eV": 0.58, "magnetic_order": "ferrimagnetic", "net_spin_moment_μB_per_formula_unit": 1.33, "largest_atomic_spin_moment_μB": 3.02}, "measured": ["Measured at 293 K: a = 6.038 Å and c = 11.361 Å (Acta Crystallographica E, 2001; COD 2200582). The relaxed volume is 1.0% smaller. In the measured cell, the relaxed fractional coordinates put every atom within 0.04 Å of its measured place."], "notes_on_the_results": {"notes": ["Relaxed LuMnO₃: space group P6_3cm, 30 atoms in the primitive cell, 11.84 Å³ per atom, 7.79 g/cm³", "Neighbours: Lu1 and Lu2 have 7 O at 2.22 to 2.38 Å. Mn has 5 O (2 at 1.88, 2 at 2.01 and 1 at 2.02 Å) [MnO₅ trigonal bipyramid]. O1 and O2 have 3 Mn at 2.01 to 2.02 Å and 1 Lu at 2.26 to 2.38 Å. O3 and O4 have 1 Mn at 1.88 Å and 3 Lu at 2.22 to 2.28 Å. The shortest Lu–Mn distance is 3.23 Å, Mn–Mn 3.46 Å and Lu–Lu 3.46 Å.", "Formation energy: −2.839 eV per atom, from hcp Lu (space group P6_3/mmc), antiferromagnetic fcc Mn (space group Fm-3m, not its usual form) and O₂ molecules.", "Magnetism: undecided, since the lowest states are too close to rank with confidence. One has opposed spins and no net moment, and the results here are for another, which is ferrimagnetic, with a net moment of 1.33 μB per formula unit (μ₀M = 0.262 T). Spins are opposed in 2/3 of the Mn–Mn pairs at 3.46 Å. The moments within atomic spheres, whose radii are about 0.4 of each atom's shortest bond and so grow with it, are Mn 3.02 and −2.89; O1 0.03; O4 0.03 and −0.03 μB.", "This is the lowest state found from 11 collinear starts. On the structure relaxed from parallel spins, rougher runs with fewer k-points give the states these energies in meV per Mn, by the share of Mn–Mn pairs that are opposed: this order (2/3 at 3.49 Å and 2/9 at 6.04 Å), −91; 2/3 at 3.49 Å and 28% at 6.04 Å, −91; 2/3 at 3.49 Å and 2/3 at 6.04 Å, −85; 4/9 at 3.49 Å and 72% at 6.04 Å, −59; parallel, 0. With each relaxed and with the full k-points, this state lies 98 meV per Mn below parallel spins. The gap depends on the order: in vdW-DF3-opt2 and on the same k-points, the other state, with opposed spins and no net moment, has a gap that is 0.10 eV narrower. The list leaves out further states, from −48 up. In the list, the state at 0 is a metal.", "Band gap (vdW-DF3-opt2): 0.57 eV, indirect, from a point near k = (0.3, 0, 0) to Γ. Both edges belong to the majority spin. The least direct gap within one spin is 0.58 eV, at Γ. Here k is in the reciprocal axes of the conventional cell."], "on_the_method": {"caveats": ["Its ground state is ferrimagnetic by opposed spins, unequal in size or number, on sites that are all alike in the starting structure."]}}, "run_times": {"this_calculation": ["VASP, vdW-DF3-opt2 single point, 18 runs (spin-polarised): from 2.2 min (30 atoms, 18 k-points, light settings) to 96 min (60 atoms, 50 k-points, light settings) on 32 vCPUs, summing to 6.0 h.", "The learned potential PET-OMat, finite-difference Hessian to precondition DFT's relaxation, 3 runs: from 13 s (30 atoms) to 18 s (60 atoms) on 4 vCPUs (AMD EPYC), summing to 44 s.", "VASP, vdW-DF3-opt2 relaxation, 3 runs (spin-polarised): from 20 min (30 atoms, 75 k-points, 4 steps) to 5.2 h (60 atoms, 16 k-points, 5 steps) on 32 vCPUs (AMD EPYC), summing to 6.1 h.", "VASP, vdW-DF3-opt2 single point with band energies (30 atoms, 108 k-points, bands at 126 k-points, spin-polarised): 64 min on 32 vCPUs (AMD EPYC).", "Together these used 422 vCPU-hours."]}}